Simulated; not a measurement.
{"formula": "Co3GaAl3", "space_group": "R-3m", "property": "dilute substitutional solute", "of": {"solute": "Ru"}, "method": {"name": "r²SCAN supercell, relaxed in a fixed cell and corrected for its strain", "program": "dft", "known_error": "In pure non-magnetic metals, plain r²SCAN missed 22 measured heats of solution by 0.13 eV on average and up to 0.5, 32 changes of volume by 0.6 Å³ and up to 3.8, with transition metals' the worst, and 18 bindings with a vacancy by 0.07 eV and up to 0.2, and all three heats at saturation were 0.3 to 0.7 eV too high; no compound was checked; no magnet was checked in this functional."}, "notes": ["One atom of Ru took the place of one of Co or Ga or Al in an antiferromagnetic supercell of 56 atoms that repeats every 9.8 Å, and the atoms were relaxed in the fixed cell. Each of five unlike sites was calculated.", "The remaining notes are on the crystal's structure and ground state.", "r²SCAN puts the magnetic metals Cr, Fe and Co too low in energy beside many of their compounds, so one that has been made can seem unstable, most of all where that element is among its competing phases.", "r²SCAN can give a metal moments that are too large, or that the real one lacks, and can choose the wrong order."], "caution": "Some of these results are doubtful; see the notes after them.", "values": {"heat_of_solution_from_its_element_eV": null, "heat_of_solution_at_saturation_eV": null, "change_of_volume_Å3_per_solute_atom": null}, "structure": {"cell": {"a": 7.969, "c": 4.896}, "sites": [["Co", "9d", 0.5, 0, 0.5], ["Ga", "3a", 0, 0, 0], ["Al", "9e", 0.5, 0, 0]], "relaxed_in": "r²SCAN", "starting_structure": "a calculated one from the Alexandria database"}, "ground_state": {"method": "r²SCAN", "program": "dft", "energy_above_hull_meV_per_atom": 111, "magnetic_order": "antiferromagnetic", "kind_of_order_is_decided_in_this_method": false}, "notes_on_the_results": {"notes": ["Those differ slightly, which adds to the error of any difference between the runs, and can by itself fail a check.", "With the Ru on Co, a check fails. It changes the moments of atoms over 5.6 Å away by up to 0.5 μB, so the supercell has left the crystal's magnetic state. So the numbers below are only as calculated, and none counts as a value.", "Its heat of solution on Co is −1.29 eV, counted from hcp Ru (space group P6_3/mmc), so dissolving it gives off heat. By these energies the host lies above a mixture of other phases, and so can't grow in equilibrium. The conditions that those would set stand in for its growth, and of them the one that favours the solute most is taken, with a chemical potential, counted from the element at 0 K, of −0.84 eV for Co, in equilibrium with solid CoAl from the Materials Project and solid Co₂Al₅ from the Materials Project. The heat would be −1.24 eV on Co, 1.18 eV on Ga, 1.45 eV on Al and 1.45 eV on Al, in the growth that favours each. So those differences needn't be site preferences. The Ru prefers the site of Co to that of Ga by 2.47 eV where the host is grown poorest in Co or Ga, and the site of Co to that of Ga by 2.38 eV where it is poorest in Al. At saturation the heat on Co is 0.46 eV, with chemical potentials, counted from the elements at 0 K, of −1.65 eV for Ru and −0.75 eV for Co, in equilibrium with elemental Ga, solid CoAl from the Materials Project, solid RuAl₂ from the Materials Project and solid CoGa₃ from the Materials Project. The higher the heat at saturation, the less dissolves. The host lies 111 meV per atom above its competing phases of other formulas, and is taken as level with them for the chemical potentials, which is a convention: setting them by the host and some of those phases could move a heat by many times that much.", "With the Ru on Co, relaxing moves the nearest atoms: 6 Al by 0.04 Å outwards; 2 Ga by 0.06 Å outwards; 4 Co by 0.04 Å outwards. The Ru stays on the site, and as nearest neighbours has 6 Al at 2.48 Å, 2 Ga at 2.50 Å and 4 Co at 2.83 to 2.88 Å. By the cell's stress and the host's bulk modulus, each atom of Ru would swell the crystal by 4.9 Å³, or 38% of a mean atom's volume. For the fixed cell's strain, 0.01 eV has been taken off its energy there. The Ru itself has next to no moment. The cell has a net moment of 0.48 μB.", "On Co the Ru would change the volume by +4.4 Å³, has next to no moment, and has 6 Al at 2.48 Å, 2 Ga at 2.50 Å and 4 Co at 2.86 Å. On Ga it would change the volume by +3.2 Å³, has a moment of 1.26 μB, and has 6 Co at 2.44 to 2.51 Å and 6 Al at 2.73 to 2.80 Å. On Al it would change the volume by +3.5 Å³, has a moment of 1.32 μB, and has 6 Co at 2.44 to 2.51 Å, 4 Al at 2.73 to 2.82 Å and 2 Ga at 2.78 to 2.82 Å. On Al it would change the volume by +3.5 Å³, has a moment of 1.33 μB, and has 6 Co at 2.45 to 2.51 Å, 2 Ga at 2.74 to 2.78 Å and 4 Al at 2.77 to 2.82 Å.", "No site between the atoms was calculated. Each cell was relaxed again after the Ru had been pushed 0.3 Å off its place, so that no symmetry could hold it. That gained no more than 0.02 eV. A lower form may still have been missed. Zero-point motion and the entropy of vibrations are left out.", "The remaining notes are on the crystal's structure and ground state.", "The magnetic order is undecided, since the lowest states are too close to rank with confidence.", "In its magnetic order, a distortion strains the crystal by up to 1.2%, which is averaged out in the structure that is given."]}, "run_times": {"this_property": ["Choice of a supercell: 2 s on 16 vCPUs (AMD EPYC).", "r²SCAN single point, 18 runs (spin-polarised): from 27 s (56 atoms, 3×3×3 k-mesh) to 18 min (56 atoms, 192 k-points) on 16 vCPUs, summing to 70 min.", "r²SCAN relaxation in a fixed cell, 15 runs (56 atoms, 3×3×3 k-mesh, spin-polarised): from 57 s (4 steps) to 5.5 min (5 steps) on 16 vCPUs, summing to 45 min.", "r²SCAN relaxation in a fixed cell, 3 runs (56 atoms, 3×3×3 k-mesh, spin-polarised): from 15 min (4 steps) to 46 min (5 steps) on 16 vCPUs (Intel Xeon), summing to 88 min.", "Together these used 54 vCPU-hours.", "Its runs, timed or not, include those on the perfect crystal, but not any shared ones behind its elements' energies and its competing phases."]}}